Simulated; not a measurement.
{"formula": "SrGeO4H2", "space_group": "I-42d", "property": "elastic stiffness", "method": {"name": "r²SCAN, from the stresses under small strains with the atoms relaxed, at 0 K", "program": "dft", "known_error": "In our tests of r²SCAN on semiconductors and insulators without moments, the bulk modulus was typically 6% from the measured one (167 crystals), and the shear modulus 4%, mostly too high (57)."}, "notes": ["The remaining notes are on the crystal's structure and ground state.", "A real form can lie above another if it is made at high pressure or temperature. DFT can also misrank two forms, as r²SCAN puts rutile above anatase, and hcp Co above bcc.", "The gap in r²SCAN is typically 20 to 30% too narrow, by our tests."], "caution": "Some of these results are doubtful; see the notes after them.", "values": {"bulk_modulus_GPa": null, "shear_modulus_GPa": null, "young_modulus_GPa": null, "poisson_ratio": null, "elastically_stable": null, "elastic_constants_GPa": null, "density_g_per_cm3": 4.16}, "structure": {"cell": {"a": 7.329, "c": 6.723}, "sites": [["Sr", "4a", 0, 0, 0], ["Ge", "4b", 0, 0, 0.5], ["O", "16e", 0.0871, 0.172, 0.3438], ["H", "8d", 0.6747, 0.25, 0.125]], "relaxed_in": "r²SCAN", "starting_structure": "a calculated one from the Materials Project"}, "ground_state": {"method": "r²SCAN", "program": "dft", "energy_above_hull_meV_per_atom": 16, "magnetic_order": "none"}, "notes_on_the_results": {"notes": ["A strain of about 1% moves atoms by up to 0.25 Å, and that cell ends about 11 meV per atom below the relaxed crystal. So the crystal is unstable, or only a small barrier keeps it from a lower structure, and there are no reliable elastic constants. Atoms of the site H move furthest, one of them roughly along b, under the strain ε₃ = +1%, ε₆ = −1.5% (x along a and y in the plane of a and b).", "A linear fit to the stresses all the same gives, in GPa, C₁₁ = 89.7, C₁₂ = 18.3, C₁₃ = 32.6, C₃₃ = 143, C₄₄ = 38.4, C₆₆ = 19.6 (atoms relaxed under strains of about 1%, x along a and y in the plane of a and b). Hill's mean of those gives a bulk modulus of 52.4 GPa and a shear modulus of 33.7 GPa. These numbers may be far off, and don't count as results.", "That fit includes the lower structure's stress, so its numbers aren't this crystal's.", "The remaining notes are on the crystal's structure and ground state.", "The crystal lies 16 meV per atom above another structure of this formula, one from our own calculations in space group Cc."]}, "run_times": {"this_property": ["r²SCAN relaxation in a fixed cell for the elastic constants, 4 runs (16 atoms, 5×5×5 k-mesh): from 49 s (5 steps) to 2.2 min (11 steps) on 4 vCPUs, summing to 5.1 min."]}}